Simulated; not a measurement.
{"property": "capture of carriers at a defect's level", "host": "crystalline InGaZnO₄, with Ga and Zn ordered in rows", "formula": "InGaZnO4", "space_group": "P2/m", "defect": "Zn on a site of Ga next to a vacancy of O", "symbol": "Zn_Ga–v_O", "level": "(0/-1)", "lies_on": "site 1 of O's 4 kinds (2 Ga and 2 Zn at a mean 1.99 Å in the crystal)", "series": ["Capture at the levels of Zn_Ga–v_O in crystalline InGaZnO₄, with Ga and Zn ordered in rows", "Capture at the (0/-1) level of Zn_Ga in crystalline InGaZnO₄, with Ga and Zn ordered in rows, alone and with a neighbouring defect", "Capture at the (0/-1) level of v_O in crystalline InGaZnO₄, with Ga and Zn ordered in rows, alone and with a neighbouring defect"], "method": "Every value is calculated by DFT, and not measured, in our plane-wave PAW DFT code. Each is under its method's name: the screened hybrid HSE06; DD-r²SCAN, which is r²SCAN with a share of 1/ε∞ = 0.247 of unscreened exact exchange; the middle-range hybrid HISS; or plain r²SCAN, whose gap is too narrow. The cell has 168 sites, on r²SCAN's lattice, with one mean-value k-point and smooth cutoffs centred on 510 eV (HSE06 and HISS) and 540 eV (DD-r²SCAN and r²SCAN). Each charge's start came from a search of many sites, shapes and spins in r²SCAN and HSE06, on an earlier build. HSE06 relaxed those starts. To find two states that a downhill path joins, one charge's structure is then given the other charge and relaxed. Each method relaxed both states at those spins, and followed each along the line through the minima, with closed shells kept unpolarised. Lower electronic states were searched for at both minima's structures, and not at the other points. The points take a looser SCF tolerance than the default, which moved a test's energy by under 0.2 meV. Where the carrier leaves its orbital on the defect, the difference of the two curves is extended as a straight line. Levels have Kumagai and Oba's correction (Phys. Rev. B 89, 195205), and count from that method's own band edges. The ions beyond the cell are added, as a second vibration that a point charge displaces, to the relaxation energies, Huang–Rhys factors, light, barriers and cross-sections. Cross-sections follow Alkauskas, Yan and Van de Walle (Phys. Rev. B 90, 075202), on each method's anharmonic curves. All take HSE06's electron–phonon coupling with the bands within 26 meV of the edge, uncorrected for the cell's charge, and a point charge's Sommerfeld factor at HSE06's harmonic mean mass. That analysis is by our own code. There is no spin–orbit coupling, dispersion term, vibrational entropy or narrowing of the gap by vibrations.", "lab_check": {"result": "This kind missed most of the marks that were set before it was compared with measurements. Only its levels passed. The figures are HSE06's, mostly for Si, Ge and GaN, and no gate oxide or silicon nitride was checked.", "levels": "Passed in HSE06 and DD-r²SCAN, and missed in the other two. 55 of 57 were found, and missed by 0.13 eV on average (10% of the gap), and by up to 0.67. DD-r²SCAN's missed by 0.13, HISS's by 0.18 and r²SCAN's by 0.28. Differences within a host missed by 0.14 eV, which is 90% of their mean size, though those over 0.2 eV had the right sign in 93% of pairs. The only three in oxides (Ga₂O₃ and ZnO) were all about 0.4 eV too shallow (34 to 71% of their depth). HSE06's gaps of GaN and AlN are 8% too narrow, and the other hybrids' 5 to 16% too wide. Oxides' gaps may be further off.", "relaxation_energies": "Missed. 20 were too large by 0.17 eV on average (53% of the measured mean), as an offset and not a factor, and the other hybrids' were larger still. In GaN about 0.07 eV of that comes from how the measured ones are defined. Changes within a host were good to 28%, and those over 0.1 eV had the right sign in 96% of pairs. Ten phonon energies were 37% too low, largely as they leave out the ions beyond the cell.", "light": "Missed. All 16 energies were too low, by 0.45 eV on average (17%; DD-r²SCAN's missed by 12% and HISS's by 11%) and by up to 1.3 in ZnO, though changes over 0.2 eV within a host all had the right sign. Ten widths in GaN were within 11% on average, but their order was unreliable.", "cross_sections": "Missed badly. 30 of 44 got a value. The 16 that release under three times their relaxation energy were off by a median factor of 10, and by up to 10⁵. The other 14 were off by a median factor of about 6,000, and by up to 10¹⁰ or more, nearly all too low, as were all 7 at attractive centres.", "barriers": "Missed. The cross-sections' own had a value for only 11, which missed by 0.02 eV on average, or as much as their size. Of the 16 classical barriers on the curves, 8 were under 0.1 eV, and the rest were 0.12 to 2.3 eV. So a high barrier or a small cross-section here doesn't show that the real capture is slow."}, "known_error": "A random sample, of 69 levels of 25 defects, was repeated in HSE06 in a cell about twice as large, at one k-point. In gaps over 2 eV the levels moved by 0.3% of the gap on average, the relaxation energies by 1.5% of their mean and the barriers by 5% of theirs. In narrower gaps those were 1.3%, 7% and 27%, the last mostly in a few cases. Cross-sections typically moved under twofold, but at worst by over 10⁵ (in Ge). By the later, fuller set of those repeats, about one in nine distances between the minima, and one in seven Huang–Rhys factors, moved by 10% or more. Searching 26 crossings in all coordinates changed their barriers by about 20% of their mean, and lowered 5 by over 0.1 eV. In a small cell, VASP's HSE06 repeated 172 sums of the two relaxation energies to 0.3% of their mean in the wider gaps, and to 0.5% in the narrower. In one more it ended in another electronic state, and was 55% higher. A barrier that rests on an extended curve is rough. Searching 61 defects again, with three times the random moves, found a lower state at 7 of their 183 stable charges (4%).", "definitions": "Q is the mass-weighted distance along the straight line from the higher charge's minimum (x = 0) to the lower's (x = 1). A charge's relaxation energy is its energy at the other's structure above its own minimum. Its phonon energy is from the cell's curvature along Q about that minimum, and its Huang–Rhys factor counts the phonons in its relaxation. A barrier on the curves is the least classical energy at which the two states meet, with the carrier at its band's edge. Tunnelling or a crossing off the line can make a real activation energy far lower, and a repulsive centre's field adds to it. Marcus's is (released − λ)²/4λ, for the mean relaxation energy λ, where the two are within twofold. A capture is inverted if it releases more than the final charge's relaxation energy. Light's energies are vertical ones, between the level and that band's edge. They're given where they lie in the gap and both charges keep the carrier on the defect, and don't show that it glows. A width is at half height, for a Gaussian. It takes one vibration along the line for all those in the cell, and so is narrower than they would give wherever soft and stiff ones both take part. A cross-section is for direct capture by many phonons alone, into one final structure, and is the coefficient over √(3kT/m), with the density-of-states mass. It leaves out capture through excited or hydrogen-like states, other vibrations, Auger capture and light, so a real one can be far larger. The carrier is taken to be in its band, though many oxides trap holes by themselves. A host's atom between the sites, with an empty site beside it, has sometimes just swung aside by about 1 Å, with its bonds whole. A small v is a vacancy.", "notes_with_values_in_HSE06_unless_they_name_another_method": ["Some of these results are doubtful; see the notes after them."], "band_gap_eV": {"HSE06": 3.02, "DD-r²SCAN": 4.08, "HISS": 4.04, "r²SCAN": 1.79}, "level_above_valence_band_eV": {"HSE06": 2.86, "DD-r²SCAN": 3.56, "HISS": 3.59, "r²SCAN": 1.88}, "distance_between_the_minima_u½Å": {"HSE06": 4.59, "DD-r²SCAN": 4.67, "HISS": 4.81, "r²SCAN": 4.73}, "longest_move_of_an_atom_Å": {"HSE06": 0.29, "DD-r²SCAN": 0.3, "HISS": 0.31, "r²SCAN": 0.3}, "part_of_each_relaxation_energy_from_ions_beyond_the_cell_eV": 0.26, "states": [{"charge": 0, "net_spin_μB": 1, "structure_in_HSE06": "One Zn lies on a 5-fold site of Ga, with 4 O at 1.97 to 2.12 Å. A 4-fold site of O is empty, 1.97 Å from the Zn.", "relaxation_energy_eV": {"HSE06": 1.2, "DD-r²SCAN": 1.29, "HISS": 1.39, "r²SCAN": 1.06}, "phonon_energy_meV": {"HSE06": 17, "DD-r²SCAN": 18, "HISS": 19, "r²SCAN": 15}, "Huang_Rhys_factor": {"HSE06": 58.0, "DD-r²SCAN": 60.0, "HISS": 64.0, "r²SCAN": 57.0}}, {"charge": -1, "net_spin_μB": 0, "structure_in_HSE06": "One Zn lies on a 5-fold site of Ga, with 4 O at 2.04 to 2.23 Å. A 4-fold site of O is empty, 1.68 Å from the Zn. Of the host's other atoms, these have drawn together: Zn–Zn from 3.30 to 2.72 Å.", "relaxation_is_a_rough_one_from_an_extended_curve_in": "HSE06 and r²SCAN", "relaxation_energy_eV": {"HSE06": 0.94, "DD-r²SCAN": 0.97, "HISS": 1.07, "r²SCAN": 0.81}, "phonon_energy_meV": {"HSE06": 21, "DD-r²SCAN": 21, "HISS": 21, "r²SCAN": 19}, "Huang_Rhys_factor": {"HSE06": 37.0, "DD-r²SCAN": 38.0, "HISS": 42.0, "r²SCAN": 33.0}}], "electron_capture": {"reaction": "Zn_Ga–v_O(0) + e⁻ → Zn_Ga–v_O(-1)", "centre": "neutral", "energy_released_eV": {"HSE06": 0.16, "DD-r²SCAN": 0.52, "HISS": 0.46, "r²SCAN": -0.09}, "barrier_on_the_curves_eV": {"DD-r²SCAN": 0.08}, "Marcus's_barrier_eV": {"HSE06": 0.19, "DD-r²SCAN": 0.08, "HISS": 0.12, "r²SCAN": 0.28}, "absorbed_light_that_frees_the_carrier_eV": {"HSE06": 1.36, "DD-r²SCAN": 1.81, "HISS": 1.85, "r²SCAN": 0.97}, "direct_multiphonon_cross_section_at_300_K_cm²": {"HSE06": 2e-16, "DD-r²SCAN": 3.6e-14, "HISS": 5.5e-15, "r²SCAN": 2.6e-18}, "its_range_among_the_hybrids_in_decades": 2.3, "in_HSE06": {"coupling_eV_per_u½Å": 0.16, "coupling_taken_at": "Zn_Ga–v_O(-1)", "Sommerfeld_factor_at_300_K": 1.0, "coefficient_at_300_K_cm³_per_s": 4.8e-09, "cross_section_cm²": {"150 K": 1.5e-18, "450 K": 1.3e-15}, "its_activation_energy_near_300_K_eV": 0.14}}, "hole_capture": {"reaction": "Zn_Ga–v_O(-1) + h⁺ → Zn_Ga–v_O(0)", "centre": "attractive", "energy_released_eV": {"HSE06": 2.86, "DD-r²SCAN": 3.56, "HISS": 3.59, "r²SCAN": 1.88}, "Marcus's_barrier_eV": {"HSE06": 0.75, "DD-r²SCAN": 1.3, "HISS": 1.13, "r²SCAN": 0.24}, "emitted_light_eV": {"HSE06": 1.66, "DD-r²SCAN": 2.27, "HISS": 2.2, "r²SCAN": 0.82}, "its_width_at_0_K_eV": {"HSE06": 0.46, "DD-r²SCAN": 0.47, "HISS": 0.49, "r²SCAN": 0.43}, "doubts_on_the_cross_section": "The coupling along the line is very weak, as it is where symmetry forbids it, so other vibrations, or a band just past the edge, may carry the capture. An attractive centre often captures much faster through its hydrogen-like states.", "direct_multiphonon_cross_section_at_300_K_cm²": {"HSE06": 1.9e-23, "DD-r²SCAN": "under 1e-24", "HISS": "under 1e-24", "r²SCAN": 1.4e-18}, "in_HSE06": {"coupling_eV_per_u½Å": 0.0018, "coupling_taken_at": "Zn_Ga–v_O(-1)", "Sommerfeld_factor_at_300_K": 18.0, "coefficient_at_300_K_cm³_per_s": 1.5e-16, "cross_section_cm²": {"150 K": "under 1e-24", "450 K": 3.9e-22}, "its_activation_energy_near_300_K_eV": 0.18}}, "agreement_between_methods": {"the_level_lies": {"in the gap's upper half": "HSE06, DD-r²SCAN and HISS", "outside the gap": "r²SCAN"}, "the_lower_barrier_on_the_curves_is": {"the electron's": "HSE06, DD-r²SCAN and HISS", "the hole's": "r²SCAN"}, "the_electron's_capture_is": {"not inverted": "HSE06, DD-r²SCAN, HISS and r²SCAN"}, "the_hole's_capture_is": {"inverted": "HSE06, DD-r²SCAN, HISS and r²SCAN"}, "range_of_λ_among_the_hybrids_as_percent_of_its_mean": 14}, "atoms_in_HSE06": {"orbital_that_takes_the_carrier": "By Löwdin's projections at x = 0.5 and one k-point, which can make like atoms differ, it has 18% on Zn2 (mostly s), 18% on Zn3 (mostly s) and 11% on Zn1 (mostly s), and 7% on the half of the atoms that is furthest from the defect.", "bonds_and_near_distances_that_change_most_Å_from_0_to_-1": ["Zn3–Zn1 3.364 → 2.862", "Zn3–Zn2 3.215 → 2.719", "Zn2–Zn1 3.358 → 2.870", "Zn2–O6 2.218 → 2.373", "Zn3–O5 2.213 → 2.367", "Ga1–Zn1 3.330 → 3.193", "O4–Zn1 2.122 → 2.231", "Zn2–O7 2.010 → 2.118", "Zn3–O8 2.011 → 2.116"], "shortest_distances_between_a_vacancy's_neighbours_Å": ["Zn–Zn 3.21 → 2.72 (3.30 in the perfect crystal)", "Zn–Zn 3.36 → 2.86 (3.31 in the perfect crystal)", "Zn–Zn 3.36 → 2.87 (3.31 in the perfect crystal)", "Zn–Ga 3.31 → 3.20 (3.19 in the perfect crystal)", "Ga–Zn 3.31 → 3.20 (3.19 in the perfect crystal)", "Ga–Zn 3.33 → 3.19 (3.08 in the perfect crystal)"], "columns": "atom | place at x = 0, in Å from the defect's middle | move to x = 1, in Å | moments at x = 0 and 1, in μB | Bader charges likewise", "nearest_atoms": ["Zn1 | -0.84 -0.49 0.16 | 0.24 0.15 0.00 | 0.12 0.00 | 1.22 1.07", "Zn2 | 2.52 -0.40 0.21 | -0.24 0.14 0.02 | 0.20 0.00 | 1.10 0.89", "Zn3 | 0.91 2.38 0.20 | 0.00 -0.29 0.02 | 0.20 0.00 | 1.11 0.89", "O1 | -0.76 -0.44 2.13 | -0.01 0.00 0.06 | 0.03 0.00 | -1.31 -1.31", "O2 | -2.48 0.58 -0.13 | 0.07 -0.02 0.01 | 0.01 0.00 | -1.33 -1.33", "O3 | -0.74 -2.45 -0.13 | 0.03 0.08 0.00 | 0.01 0.00 | -1.33 -1.33", "O4 | -0.63 -0.37 -1.95 | -0.02 0.00 -0.12 | 0.03 0.00 | -1.33 -1.33", "Ga1 | 0.87 0.50 -2.52 | 0.00 0.00 -0.03 | 0.04 0.00 | 1.93 1.94", "O5 | 0.83 2.31 -2.01 | 0.00 0.01 -0.12 | 0.04 0.00 | -1.34 -1.34", "O6 | 2.41 -0.43 -2.01 | 0.01 -0.01 -0.13 | 0.04 0.00 | -1.34 -1.34", "O7 | 4.26 0.56 -0.04 | -0.05 -0.02 0.00 | 0.01 0.00 | -1.34 -1.34", "O8 | 2.62 3.43 -0.03 | -0.04 -0.05 0.00 | 0.01 0.00 | -1.34 -1.34"]}, "curves_in_HSE06": {"columns": "x | Q in u½Å | the cell's energy in eV above its own minimum, of Zn_Ga–v_O(0) | of Zn_Ga–v_O(-1). Brackets mark a point that the curve leaves out, as one charge's electrons are changing their state there or before it, and a dash one that wasn't obtained.", "points": ["-2.49 | -11.43 | 2.618 | –", "-2.07 | -9.50 | 1.644 | –", "-1.04 | -4.78 | 0.414 | (1.303)", "-0.41 | -1.88 | 0.103 | (0.928)", "0.00 | 0.00 | 0.000 | (0.626)", "0.25 | 1.15 | 0.051 | 0.414", "0.50 | 2.30 | 0.216 | 0.212", "0.75 | 3.45 | 0.508 | 0.060", "1.00 | 4.59 | 0.938 | 0.000", "1.39 | 6.40 | 1.916 | 0.193", "1.68 | 7.70 | 2.884 | 0.639", "1.96 | 8.99 | (4.076) | 1.449", "2.22 | 10.20 | – | 2.668"]}, "host_crystal": {"primitive_cell_Å": ["6.6346 0.0248 0.0275", "-1.6479 2.8543 0.0000", "1.6985 0.9806 8.6074"], "supercell_matrix": [[-2, -3, 1], [0, 3, -1], [-1, -3, -1]], "nearest_image_Å": 13.2, "means_over_directions_in_r²SCAN": {"optical_permittivity": 4.05, "static_permittivity": 11.9, "mean_longitudinal_optical_phonon_meV": 70}, "masses_of_one_band_and_valley_in_HSE06": {"electron": {"density_of_states": 0.25, "harmonic_mean": 0.25}, "hole": {"density_of_states": 2.1, "harmonic_mean": 1.7}}}, "notes_on_the_results": {"notes_with_values_in_HSE06_unless_they_name_another_method": ["Zn_Ga–v_O(0) is never the lowest charge (a negative U), by at least 0.10 eV: +1 and -1 are equal at 2.96 eV from the valence band's edge.", "In r²SCAN the level lies outside the gap, so one of the two charges would give up its carrier to a band."]}, "run_times": ["HSE06 relaxation and search for lower electronic states in our DFT code, 3 runs (167 atoms): 21 to 26 s each on one H100.", "HSE06 in our DFT code: both charges' relaxations, the points of both curves, and the searches for lower electronic states (167 atoms): 186 s on one H100.", "HSE06 relaxation of the perfect supercell, and band edges in the primitive cell, in our DFT code (168 atoms): 20 s on one H200.", "HSE06 electron–phonon couplings with the band edges in our DFT code (167 atoms): 144 s on one H100.", "DD-r²SCAN in our DFT code: both charges' relaxations, the points of both curves, and the searches for lower electronic states (167 atoms): 307 s on one H100.", "DD-r²SCAN relaxation of the perfect supercell, and band edges in the primitive cell, in our DFT code (168 atoms): 27 s on one H200.", "HISS in our DFT code: both charges' relaxations, the points of both curves, and the searches for lower electronic states (167 atoms): 243 s on one H100.", "HISS relaxation of the perfect supercell, and band edges in the primitive cell, in our DFT code (168 atoms): 41 s on one H200.", "r²SCAN in our DFT code: both charges' relaxations, the points of both curves, and the searches for lower electronic states (167 atoms): 891 s on 32 vCPUs (AMD EPYC 9755).", "r²SCAN relaxation of the perfect supercell, and band edges in the primitive cell, in our DFT code (168 atoms): 18 s on 32 vCPUs (AMD EPYC)."]}